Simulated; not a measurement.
{"formula": "MgSnAs2", "space_group": "I-42d", "property": "Seebeck coefficient against doping and temperature", "of": {"carriers": "holes"}, "method": {"name": "Boltzmann equation at a constant relaxation time, on HSE06's bands with spin–orbit coupling, as our own script fitted them to its levels and r²SCAN's", "program": "The DFT code and BoltzTraP2 26.3.1", "known_error": "In our tests on 16 doped crystals with gaps under 1 eV in r²SCAN, it missed 66 measured coefficients by 20 μV/K in the median, and nine in ten by under 70."}, "notes": ["BoltzTraP2 interpolated the bands from 118 k-points that symmetry leaves distinct, and misses further points near the edges by about 4 meV.", "Each mass is that of one parabolic band with as many holes and the same conductivity or Seebeck coefficient.", "The values without an axis are for grains of all orientations side by side.", "While one sign of carrier conducts, the coefficient depends on how the relaxation time changes with energy, and not on its length. The second set of values has scattering in proportion to the density of states, which in doped crystals missed measurements by more, nearly always falling short, and sometimes had the wrong sign.", "Doping only moves the Fermi level in the static crystal's bands, which is crude at 10²¹ per cm³. Phonon drag and polarons are left out, and whether the crystal can be so doped or so heated isn't calculated."], "caution": "The crystal's structure or ground state is in some doubt; see the notes after the results.", "values": {"net_doping_per_cm3": [1e+18, 1e+19, 1e+20, 1e+21], "seebeck_coefficient_microvolt_per_K": {"300 K": [436, 257, 122, 44], "600 K": [580, 385, 208, 86], "900 K": [656, 459, 271, 120]}, "seebeck_coefficient_with_scattering_by_density_of_states_microvolt_per_K": {"300 K": [304, 135, 58, 15], "600 K": [455, 264, 116, 33], "900 K": [531, 345, 170, 52]}, "seebeck_coefficient_by_axis_microvolt_per_K": {"a": {"300 K": [456, 271, 122, 45], "600 K": [584, 389, 208, 87], "900 K": [657, 460, 271, 121]}, "c": {"300 K": [408, 234, 122, 43], "600 K": [571, 377, 208, 85], "900 K": [653, 456, 270, 120]}}, "conductivity_over_relaxation_time_1e18_per_ohm_m_s": {"300 K": [0.055, 0.52, 4.6, 38], "600 K": [0.046, 0.46, 4.3, 37], "900 K": [0.042, 0.42, 4.0, 35]}, "conductivity_over_relaxation_time_by_axis_1e18_per_ohm_m_s": {"a": {"300 K": [0.049, 0.48, 4.6, 37], "600 K": [0.044, 0.44, 4.3, 36], "900 K": [0.041, 0.41, 4.0, 35]}, "c": {"300 K": [0.069, 0.61, 4.7, 39], "600 K": [0.05, 0.49, 4.5, 38], "900 K": [0.044, 0.44, 4.2, 37]}}, "undoped_seebeck_coefficient_microvolt_per_K": {"900 K": -470}, "undoped_seebeck_coefficient_with_scattering_by_density_of_states_microvolt_per_K": {"900 K": -698}, "undoped_seebeck_coefficient_by_axis_microvolt_per_K": {"a": {"900 K": -477}, "c": {"900 K": -458}}, "undoped_conductivity_over_relaxation_time_1e18_per_ohm_m_s": {"900 K": 0.0017}, "undoped_conductivity_over_relaxation_time_by_axis_1e18_per_ohm_m_s": {"a": {"900 K": 0.0017}, "c": {"900 K": 0.0018}}, "undoped_carriers_of_each_sign_per_cm3": {"900 K": 6900000000000000.0}, "fermi_level_below_the_valence_band_top_eV": {"300 K": [-0.05, 0.01, 0.11, 0.32], "600 K": [-0.19, -0.07, 0.07, 0.31], "900 K": [-0.36, -0.18, 0.02, 0.29]}, "conductivity_mass_in_electron_masses": {"300 K": [0.51, 0.54, 0.61, 0.75], "600 K": [0.61, 0.62, 0.65, 0.76], "900 K": [0.68, 0.68, 0.7, 0.8]}, "seebeck_mass_in_electron_masses": {"300 K": [0.64, 0.72, 0.99, 1.5], "600 K": [0.98, 0.99, 1.1, 1.5], "900 K": [1.2, 1.2, 1.2, 1.5]}, "highest_power_factor_over_relaxation_time_1e10_W_per_m_K2_s": {"300 K": 7.4, "600 K": 27, "900 K": 51}, "doping_at_that_power_factor_per_cm3": {"300 K": 1e+21, "600 K": 1e+21, "900 K": 1e+21}, "seebeck_coefficient_at_that_power_factor_microvolt_per_K": {"300 K": 44, "600 K": 86, "900 K": 120}, "with_a_coefficient_of_at_least_100_microvolt_per_K": {"highest_power_factor_over_relaxation_time_1e10_W_per_m_K2_s": {"300 K": 7.1, "600 K": 27}, "doping_at_that_power_factor_per_cm3": {"300 K": 2e+20, "600 K": 7e+20}, "seebeck_coefficient_at_that_power_factor_microvolt_per_K": {"300 K": 101, "600 K": 101}}, "gap_of_these_bands_eV": 1.25}, "structure": {"cell": {"a": 6.072, "c": 11.871}, "sites": [["Mg", "4a", 0, 0, 0], ["Sn", "4b", 0, 0, 0.5], ["As", "8d", 0.2499, 0.25, 0.125]], "relaxed_in": "r²SCAN+rVV10", "starting_structure": "a calculated one from the Materials Project"}, "ground_state": {"method": "r²SCAN+rVV10", "program": "dft", "energy_above_hull_meV_per_atom": 0, "magnetic_order": "none"}, "notes_on_the_results": {"notes": ["The bands are r²SCAN's, corrected by a fit to HSE06's own levels at 41 k-points. Near the edges the fit misses a point that is left out of it by about 2 meV, on average.", "The bands have a gap of 1.25 eV, against a gap of 0.97 eV in r²SCAN with spin–orbit coupling.", "Within 0.3 eV of their top, the valence bands have maxima at Γ (one valley) and at Γ (one valley, 0.07 eV lower).", "The undoped values hang on the gap, and the coefficient above all on the assumption that electrons and holes have the same relaxation time. At 900 K they hold only for a perfect crystal, since a real one's defects can outnumber so few carriers. At 300 and 600 K the gap is too wide for the sums to give them.", "The highest power factor is sought among the dopings of 10¹⁷ to 10²¹ per cm³ that give the coefficient the carriers' own sign, and leave the Fermi level within 0.5 eV of the gap. At 300, 600 and 900 K it is still rising at one of those limits. At 300 and 600 K its coefficient is under 100 μV/K in size, so the carriers' own conduction of heat would leave a poor thermoelectric.", "The remaining notes are on the crystal's structure and ground state.", "At its size, the gap in r²SCAN+rVV10 is typically 20 to 40% too narrow, by our tests, and can be under half the real one."]}, "run_times": {"this_property": ["r²SCAN single point, 2 runs (8 atoms): 5 s (75 k-points) and 12 s (200 k-points) on 4 vCPUs.", "r²SCAN single point with band energies, 2 runs (8 atoms, 75 k-points): 17 s (bands at 3 k-points) and 23 s (bands at 49 k-points) on 4 vCPUs.", "r²SCAN+SOC single point with band energies, 4 runs (8 atoms, 75 k-points): from 14 s (bands at 16 k-points) to 28 s (bands at 64 k-points) on 16 vCPUs (AMD EPYC), summing to 80 s.", "r²SCAN+SOC single point with band energies, 3 runs (8 atoms, 75 k-points): from 21 s (bands at 4 k-points) to 26 s (bands at 3 k-points) on 4 vCPUs (AMD EPYC), summing to 69 s.", "Gaussian-process model of a hybrid's correction to the bands, 3 runs: 1 to 2 s each on 4 vCPUs (AMD EPYC), summing to 5 s.", "HSE06+SOC single point with band energies, 2 runs (8 atoms, 16 k-points, light settings): 3.5 min (bands at 16 k-points) and 4.1 min (bands at 20 k-points) on 16 vCPUs (AMD EPYC).", "BoltzTraP2, band interpolation and Boltzmann transport (8 atoms, 16 bands, 118 irreducible k-points): 10 s on 4 vCPUs (AMD EPYC).", "BoltzTraP2, band interpolation and search for valleys (8 atoms, 16 bands, 118 irreducible k-points): 9 s on 4 vCPUs (AMD EPYC).", "Together these used 2.5 vCPU-hours."]}}